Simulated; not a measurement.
{"step": "H2O2* → OOH* + H*", "face": "Ni(111)", "about": "Part of a network of reactions for the thermal atomic layer deposition of Ni on itself. The slab was cut from the crystal at rev-vdW-DF2's lattice (a = 3.497 Å), and is 6.1 Å thick, with its lowest 50% of atoms held. It's a magnet in rev-vdW-DF2, with up to 0.7 μB on an atom, and the learned potentials that proposed its structures take no spin. In rev-vdW-DF2's tests of this slab with Cl, CO and an adatom, a finer k-mesh than the energies' moved an energy of adsorption by up to 0.01 eV (0.8%), a wider cell (where the site was the same) by 0.007 eV (0.4%), and more held layers by 0.01 eV (0.6%), where the percentages are of those energies' mean size. r²SCAN+rVV10 makes the clean slab a stronger magnet than rev-vdW-DF2 does (0.81 μB an atom against 0.65), and can stand apart on it: counted from CH₄ and H₂, it puts a C atom 0.48 eV higher, against at most 0.13 on the pure metals without spin.", "method": "Plane-wave PAW DFT in our DFT code. rev-vdW-DF2 made the structures and vibrations, from starts that learned potentials proposed, and r²SCAN+rVV10, optB88-vdW and RPBE are single points on those structures. optB88-vdW is close kin to rev-vdW-DF2, so their agreement shows little, and RPBE has no dispersion, so it binds large fragments too weakly. A star marks what is adsorbed. Each fragment is alone in its cell on a clean face, where a film that grows is crowded and rough. Energies are electronic, with no zero-point energy unless they say so. The slab is Ni64, with its lowest 32 atoms held, in a cell of 0.85 nm² by 22.5 Å, with a dipole correction. Its k-mesh is 2×2 shifted for structures and 3×3 shifted for energies, which are extrapolated from a Gaussian smearing of 0.2 eV. Each energy had a search for lower electronic states. rev-vdW-DF2's also tested for a magnet, and the other methods have spin only where it found one. Wavenumbers are with the slab held still, so by the reduced mass the stretch of a bond to one of its atoms is too low, by up to about half where that atom is much the lighter. Reactants and products are each at their lowest found, and apart, from runs that aren't among those timed here. Free molecules and solids were relaxed in rev-vdW-DF2 too, in cells and meshes of their own, and each method has one cutoff for them and the slab. Atoms count as bonded within 1.22 times the sum of their covalent radii plus 0.1 Å, and hollows of different stacking aren't told apart.", "search": "The learned potential PET-MAD began 36 scans and 80 guesses with the bonds half made, and refined the lowest. Another learned potential climbed from 32 copies of the lowest tops. DFT tried 3 of the lowest paths, and a lower one may exist. Moves between sites and conformers are taken to be faster than the step. One calculator jumped between all these structures, which is the likely cause of any warning on its trajectory's energy.", "known_errors": ["Against 15 barriers of small molecules on Ru, Rh, Ir and NiAl, derived from measurements (three are those of functionals that match molecular beams, one of them RPBE), the mean absolute error was 0.41 eV (46% of the mean size) in rev-vdW-DF2, 0.50 (55%) in r²SCAN+rVV10, 0.35 (39%) in optB88-vdW and 0.16 (18%) in RPBE. On average rev-vdW-DF2 put the 7 from the gas 0.56 eV (77%) too low, the 5 splittings on the surface 0.29 eV (31%) too low and the 3 recombinations 0.28 eV (22%) too high. In rev-vdW-DF2, 29 differences between them of over 0.2 eV (0.87 on average) were 58% off, and 86% had the right sign. So rev-vdW-DF2 missed our pass mark (0.2 eV and 25%, with differences under 50% off and 85% right in sign). RPBE met it. Trends between faces are barely tested. No measured case had a halogen, a precursor or a large ligand, or was on Mo or a silicide.", "A random 162 steps were searched again on PET-MAD alone, about three times as hard and from another seed. In rev-vdW-DF2 its top was over 0.1 eV lower (about 14% of a typical barrier) in 24, and that much higher in 11. Only 10 of the lower ones were converged saddles that lead to the products, and those were at most 0.5 eV lower.", "As a test of the program alone, VASP made r²SCAN+rVV10 single points on the same structures for 1099 steps of smaller fragments without spin. Its barriers differed from our DFT code's by a mean 0.004 eV (0.6% of their mean size), and by at most 0.03."], "outcome": "On the lowest proposed path DFT couldn't converge this step's saddle, so the barrier is only an estimate, which may be too high or too low. The top is no stationary point: DFT relaxed it with its reacting coordinates held where PET-MAD's path was highest, and with springs on any other bond within the adsorbate that was about to part. ", "in_rev-vdW-DF2": {"apart": {"H2O2*": "O to 1 Ni", "H*": "H to 3 Ni"}, "at_the_top": {"bonds_to_the_slab_Å": {"O1–Ni(s)": [2.06], "O3–Ni(s)": [1.96], "H4–Ni(s)": [1.75]}, "own_bonds_Å": {"O1–H2": 0.98, "O1–O3": 1.51}, "bader_charge_e": -0.4, "bader_charges_e": {"O1": -0.61, "H2": 0.57, "O3": -0.45, "H4": 0.09}, "work_function_eV": {"clean": 5.33, "with_it": 5.14}, "d_band_centre_of_the_bonded_atoms_when_clean_eV": -1.46, "moment_of_the_cell_μB": {"clean": 41.45, "with_it": 41.15}, "largest_move_of_a_slab_atom_Å": 0.1, "wavenumbers_cm-1": "1038i 101 142 192 247 338 487 579 701 850 1168 3513", "structure_Å": "O1 0.00 0.00 2.06; H2 -0.75 0.50 2.46; O3 -0.63 -1.37 1.97; H4 0.29 -2.11 1.16; Ni(s) 0.19 0.58 0.10; Ni(s) -1.09 -1.56 0.08; Ni(s) 1.47 -1.61 -0.03"}}, "notes": ["OOH* has no energy, as it relaxed to OH* + O*.", "Past the top further bonds part, to give OH* + H* + O*, so the path doesn't end at the equation's products, and any backward rate follows only from detailed balance.", "No barrier was sought between the gas and its adsorbed state."], "run_times": ["a search for a fragment's poses with the learned potential PET-MAD (68 atoms): 246 s on 16 vCPUs (AMD EPYC).", "a search for a step's saddles with the learned potential PET-MAD (68 atoms): 3,675 s on 16 vCPUs (Intel Xeon).", "rev-vdW-DF2 search for a saddle and its ends in our DFT code, with the learned potential PET-MAD choosing the steps (68 atoms): 21,981 s on 16 vCPUs (Intel Xeon).", "rev-vdW-DF2 relaxation of a slab in our DFT code (64 atoms): 78 s on 16 vCPUs (AMD EPYC).", "rev-vdW-DF2 single point on a slab in our DFT code, with a search for lower electronic states, 3 runs (64 to 68 atoms): 145 to 334 s each on 16 vCPUs (AMD EPYC, Intel Xeon).", "r²SCAN+rVV10 single point on a slab in our DFT code, with a search for lower electronic states, 2 runs (64 to 68 atoms): 482 to 550 s each on 16 vCPUs (Intel Xeon).", "optB88-vdW single point on a slab in our DFT code, with a search for lower electronic states, 2 runs (64 to 68 atoms): 158 to 208 s each on 16 vCPUs (AMD EPYC).", "RPBE single point on a slab in our DFT code, with a search for lower electronic states, 2 runs (64 to 68 atoms): 179 to 316 s each on 16 vCPUs (AMD EPYC, Intel Xeon).", "searches for saddles and their ends with a learned potential, and not DFT (68 atoms): 18 s on one shared H100.", "rev-vdW-DF2 force constants of an adsorbate by finite differences in our DFT code (68 atoms): 1,338 s on 16 vCPUs (Intel Xeon)."]}